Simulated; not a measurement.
{"formula": "Ba2Mg4ZnIn3", "space_group": "P-4m2", "property": "electric field gradients and quadrupole couplings", "method": {"name": "r²SCAN", "program": "dft", "known_error": "In our tests on 74 crystals, 83 quadrupole couplings of various elements lay typically 10% from the measured ones, and within 25% four times in five, though small ones can be far off."}, "notes": ["The gradients are for atoms at rest. Vzz is the tensor's principal value of largest size. A coupling is the size of eQVzz/h, for the isotope's tabulated quadrupole moment Q (Stone, IAEA, INDC(NDS)-0833, 2021). A site's number counts its element's sites in the structure's order.", "Spin–orbit coupling is left out, which can move the gradients at and beside In. In our tests it moved some heavy elements' by next to nothing, and Bi's in Bi₂Se₃ by over half."], "caution": "Some of these results are doubtful; see the notes after them.", "structure": {"cell": {"a": 4.947, "c": 11.938}, "sites": [["Ba", "2g", 0, 0.5, 0.2554], ["Mg", "1a", 0, 0, 0], ["Mg", "1b", 0.5, 0.5, 0], ["Mg", "2g", 0, 0.5, 0.621], ["Zn", "1c", 0.5, 0.5, 0.5], ["In", "1d", 0, 0, 0.5], ["In", "2g", 0, 0.5, 0.8637]], "relaxed_in": "r²SCAN", "starting_structure": "a calculated one from the Alexandria database"}, "values": {"sites": {"Ba": {"Vzz_1e21_V_per_m2": 3.2, "asymmetry": 0.13, "isotope": "137Ba", "quadrupole_coupling_size_MHz": 18.3, "highest_NQR_line_MHz": 9.16}, "Mg1": {"Vzz_1e21_V_per_m2": -0.08, "asymmetry": 0.0, "isotope": "25Mg", "quadrupole_coupling_size_MHz": 0.401, "highest_NQR_line_MHz": 0.12}, "Mg2": {"Vzz_1e21_V_per_m2": 0.04, "asymmetry": 0.0, "isotope": "25Mg", "quadrupole_coupling_size_MHz": 0.195, "highest_NQR_line_MHz": 0.058}, "Mg3": {"Vzz_1e21_V_per_m2": 0.54, "asymmetry": 0.69, "isotope": "25Mg", "quadrupole_coupling_size_MHz": 2.58, "highest_NQR_line_MHz": 0.719}, "Zn": {"Vzz_1e21_V_per_m2": null}, "In1": {"Vzz_1e21_V_per_m2": -8.3, "asymmetry": 0.0, "Vzz_axis": "along c", "isotope": "115In", "quadrupole_coupling_size_MHz": 155, "highest_NQR_line_MHz": 25.8}, "In2": {"Vzz_1e21_V_per_m2": 2.15, "asymmetry": 0.24, "Vzz_axis": "along c (towards a neighbouring Mg)", "isotope": "115In", "quadrupole_coupling_size_MHz": 40.1, "highest_NQR_line_MHz": 6.65}}}, "ground_state": {"method": "r²SCAN", "program": "dft", "energy_above_hull_meV_per_atom": 68, "magnetic_order": "none"}, "notes_on_the_results": {"notes": ["In 10²¹ V/m², Vzz comes out as −0.09 (asymmetry 0.00) at Zn. That isn't given as a value, since it changes much with the k-points.", "At In2, a coarser mesh of k-points changes the gradient by 9%.", "By Löwdin's projections, In1's p orbital along the axis of Vzz holds 1.05 electrons, and the two across it 1.05 each on average; In2's p orbital along the axis of Vzz holds 1.05 electrons, and the two across it 1.05 each on average. These counts move charge from anions to cations, so they compare only between sites with like neighbours, and to about 0.03 electron. In our tests an imbalance of under 0.2 electron followed the gradient poorly.", "At Ba, Mg1, Mg2 and Mg3, a coarser mesh of k-points may change the gradient by up to a quarter, or by 0.04 × 10²¹ V/m² where it is small."]}, "run_times": {"this_property": ["r²SCAN single point with electric field gradients, 2 runs (10 atoms): 17 s (648 k-points) and 27 s (1,352 k-points) on 16 vCPUs (AMD EPYC).", "r²SCAN single point (10 atoms, 294 k-points): 38 s on 4 vCPUs (AMD EPYC).", "Together these used 14 vCPU-minutes."]}}